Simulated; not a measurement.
{"formula": "KN3", "space_group": "I4/mcm", "property": "the electronic and static permittivities, Born charges and optical vibrations at Γ", "method": {"name": "the dielectric response, starting from the crystal as relaxed in r²SCAN+D4", "program": "our DFT code", "run_in": "r²SCAN+D4", "as_run": ["Our DFT code calculated the response to a field by perturbation theory in r²SCAN, and the vibrations at Γ from displacements in r²SCAN+D4, for the relaxed crystal."], "by_quantity": ["birefringence: r²SCAN, of the electrons alone, at long wavelengths; in size", "electronic permittivity: r²SCAN", "refractive index: r²SCAN, of the electrons alone, at long wavelengths"], "in_general": "Perturbation theory gives the electronic permittivity and, except in most magnets, the Born charges. Where it can't take the ground state's functional, another stands in. Harmonic vibrations give the ions' part. Against measurements, r²SCAN's electronic permittivity was typically 5% off (HSE06's 2%), at worst 31% high or 66% low, and the top frequency 3%. Across 120 crystals, r²SCAN's static permittivity was typically 4% off below 20, and 21% above. Our DFT code gives the electrons' response and force constants. A repeat uses VASP. Our own scripts take slopes where runs give only forces or Berry phases, impose symmetry and sum rules, find the modes, and apply Gonze and Lee's formulas."}, "notes": ["Our DFT code calculated the response to a field by perturbation theory in r²SCAN, and the vibrations at Γ from displacements in r²SCAN+D4, for the relaxed crystal."], "values": {"electronic_permittivity": "2.5 (in r²SCAN)", "static_permittivity": 5.1, "refractive_index": "1.582 (in r²SCAN)", "birefringence": "0.224 (in r²SCAN)", "lowest_optical_vibration_at_Γ_in_cm⁻¹": 108, "highest_vibration_at_Γ_without_the_longitudinal_shift_in_cm⁻¹": 2112, "highest_vibration_at_Γ_with_the_longitudinal_shift_in_cm⁻¹": 2172}, "structure": {"cell": {"a": 6.073, "c": 6.962}, "sites": [["K", "4a", 0, 0, 0.25], ["N", "4d", 0, 0.5, 0], ["N", "8h", 0.1369, 0.6369, 0]], "relaxed_in": "r²SCAN+D4", "starting_structure": "a measured one from the Crystallography Open Database"}, "notes_on_the_results": {"notes": ["Electronic permittivity ε∞, with the ions held: 2.73 in the plane of a and b and 2.04 along c, with a mean of 2.50. Well below the gap and above the vibrations, the mean gives a refractive index of 1.582, and the birefringence is 0.224, with the lower index for a field along c.", "Born charges in e, as means over directions: K +1.20, N1 +1.21 (principal values −0.09, −0.03 and +3.73), N2 −1.20 (principal values −2.46, −0.61 and −0.53).", "Static permittivity, with the ions free and the cell held: 5.49 in the plane of a and b and 4.31 along c, with a mean of 5.10. Of the 2.59 that the ions add to the mean, 1.33 comes from the vibration at 142 cm⁻¹ (kinetic energy 65% N and 35% K), 0.75 from that at 148 cm⁻¹ (52% K and 48% N) and 0.39 from that at 178 cm⁻¹ (84% N and 16% K). The polar vibrations' mean frequency, weighted by what each adds and taken over inverse squares, is 152 cm⁻¹.", "Optical vibrations at Γ, without the longitudinal shift, in cm⁻¹: 108 (×2), 109, 142* (×2), 148*, 149, 161 (×2), 175, 178* (×2), 222, 661*, 668, 669* (×2), 1369, 1371, 2112* (×2). Those marked * are infrared-active. The lowest one's kinetic energy is 82% K and 18% N, and the highest one's 100% N. With the field that a long polar wave brings, the highest frequency in any direction is 2172 cm⁻¹."]}, "run_times": {"this_calculation": ["Our DFT code, r²SCAN+D4 finite-difference Γ-point phonons with their ground state (8 atoms, 4×4×4 k-mesh): 73 s on 4 vCPUs (AMD EPYC).", "Our DFT code, r²SCAN DFPT permittivity and Born charges with their ground state (8 atoms, 4×4×4 k-mesh): 26 s on 4 vCPUs (AMD EPYC).", "Together these used 6.6 vCPU-minutes."]}}